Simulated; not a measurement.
{"formula": "Cu3POSe3", "space_group": "Cm", "property": "spin–orbit splittings at the band edges", "method": {"name": "r²SCAN with spin–orbit coupling", "program": "dft", "known_error": "In our tests on 11 semiconductors with no atom heavier than tellurium, r²SCAN's split-off energies were typically 5% under the measured ones (in Carrier and Wei, arXiv:cond-mat/0403409), while its gaps are usually too narrow, and its spin splittings have had only one test against measurement (Sakano et al., arXiv:1205.3005)."}, "notes": ["The bands, and so the gap, were made self-consistent with spin–orbit coupling, with no atom moved.", "Coordinates of k are in the reciprocal axes of the conventional cell.", "The remaining notes are on the crystal's structure and ground state.", "r²SCAN binds monovalent Cu in oxides too weakly against divalent Cu and the metal, by about 0.1 eV for each Cu atom in our test against measurement. So it makes Cu₂O unstable against CuO and Cu, though the real one is stable.", "r²SCAN puts Cu's and Ag's filled d levels too high, so such a compound's gap is typically 0.6 to 1.1 eV too narrow, and can close."], "caution": "Some of these results are doubtful; see the notes after them.", "values": {"r²SCAN_gap_without_the_coupling_eV": 0.49, "r²SCAN_gap_with_the_coupling_eV": 0.5, "valence_top_at": "zone-boundary point k = (1, 0, −0.5)", "conduction_bottom_at": "Γ", "valence_spin_splitting_meV": 0, "valence_spin_splitting_coefficient_α_eV_Å": 0.12, "conduction_spin_splitting_meV": 0, "conduction_spin_splitting_coefficient_α_eV_Å": 0.29}, "structure": {"cell": {"a": 8.215, "b": 7.454, "c": 6.353, "beta": 129.07}, "sites": [["Cu", "2a", 0, 0, 0], ["Cu", "4b", 0.1694, 0.282, 0.5932], ["P", "2a", 0.6441, 0, 0.1264], ["O", "2a", 0.5835, 0, 0.31], ["Se", "2a", 0.9981, 0, 0.364], ["Se", "4b", 0.0346, 0.264, 0.8372]], "relaxed_in": "r²SCAN", "starting_structure": "a calculated one from the Open Quantum Materials Database"}, "ground_state": {"method": "r²SCAN", "program": "dft", "energy_above_hull_meV_per_atom": 122, "magnetic_order": "none"}, "notes_on_the_results": {"notes": ["r²SCAN's gap with the coupling, 0.50 eV, is well under HSE06's with spin–orbit coupling, 1.28, which can make the spin splittings many times too large.", "Without the coupling, neither edge is a threefold level that lies clear of the other bands, so no split-off energy is given.", "Spins at the valence edge: the band's two branches lie within 1 meV of each other. Near the zone-boundary point k = (1, 0, −0.5) they part by 2αk, with a linear coefficient α of 0.12 eV Å roughly across [2 0 3] and next to nothing along it. The spins turn the opposite way to k as k goes round the point, in Dresselhaus's pattern. Their component along any one axis makes up at most 61% of their squared length, with each direction of k weighted by its splitting squared. By the same measure, Rashba's pattern makes up 6%.", "Spins at the conduction edge: the band's two branches lie within 1 meV of each other. Near Γ they part by 2αk, with a linear coefficient α of 0.29 eV Å along [0 1 0], 0.18 roughly along [2 0 3], and next to nothing at right angles to both. The spins circle round the point at right angles to k, in Rashba's pattern. Their component along any one axis makes up at most 72% of their squared length, with each direction of k weighted by its splitting squared. By the same measure, Rashba's pattern makes up 94%."]}, "run_times": {"this_property": ["r²SCAN+SOC single point with band energies (8 atoms, 5×5×5 k-mesh, with a search for the band edges over many further k-points): 25 s on 16 vCPUs (AMD EPYC)."]}}